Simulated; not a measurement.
{"formula": "Na2SrEuF8", "space_group": "I-4m2", "property": "effective masses", "method": {"name": "r²SCAN without spin–orbit coupling or phonons, as the bare bands' conductivity masses, averaged over each edge's carriers at 300 K", "program": "The DFT code and BoltzTraP2 26.3.1", "known_error": "Our tests don't cover masses that fail their checks, or that are from a gap under 0.1 eV."}, "notes": ["Carrier masses, by BoltzTraP2 on the DFT code's bands in r²SCAN without spin–orbit coupling, whose gap is 0.06 eV. They are averaged over the carriers in all of a band edge's valleys at 300 K, with one relaxation time, and over magnetic domains. Below, k is in the reciprocal axes of the conventional cell. The figures in these notes are only a guide, and aren't given as values.", "Values are capped at 50 mₑ. A heavier mass is only rough, and the interpolation's noise can make it far too light.", "The remaining notes are on the crystal's structure and ground state.", "r²SCAN puts Eu's filled 4f levels too high, which narrows the gap of a compound of divalent Eu or closes it, and its volume can be 5% too small. It also binds trivalent Eu too weakly, by about 0.6 eV for each Eu atom beyond its usual error, in our test against measurement.", "Beside the open 4f shell of trivalent Ce, Eu or Yb, the gap in r²SCAN usually opens at the 4f levels, and was 4 to 8 times too narrow in our tests on five oxides.", "r²SCAN can choose the wrong magnetic order, or give one to a crystal that really has none."], "caution": "Some of these results are doubtful; see the notes after them.", "structure": {"cell": {"a": 5.5, "c": 11.174}, "sites": [["Na", "2a", 0, 0, 0], ["Na", "2c", 0, 0.5, 0.25], ["Sr", "2b", 0, 0, 0.5], ["Eu", "2d", 0, 0.5, 0.75], ["F", "16j", 0.2342, 0.2613, 0.8679]], "relaxed_in": "r²SCAN", "starting_structure": "a calculated one from the Alexandria database"}, "values": {"electron_mass_mₑ": null, "hole_mass_mₑ": null}, "ground_state": {"method": "r²SCAN", "program": "dft", "energy_above_hull_meV_per_atom": 16, "magnetic_order": "ferromagnetic", "kind_of_order_is_decided_in_this_method": false}, "notes_on_the_results": {"notes": ["Electrons, whose edge lies at the zone-boundary point k = (0.5, 0.5, 0): 7.33 mₑ in the ab plane and 93 along c, with a harmonic mean of 10.6. Their density-of-states mass, that of one band with both spins which would hold as many carriers as all their valleys do, is 6.78 mₑ. At the edge's own wavevector, the next band of its spin lies 0.44 eV higher. Among the states within 0.1 eV of the edge, that vertical distance falls to about 0.42 eV. The other spin's edge lies about 4.00 eV higher.", "Holes, whose edge lies at Γ: 6.15 mₑ in the ab plane and 2.75 along c, with a harmonic mean of 4.36. Their density-of-states mass, that of one band with both spins which would hold as many carriers as all their valleys do, is 2.95 mₑ. At the edge's own wavevector, the next band of its spin lies 0.12 eV lower. Among the states within 0.1 eV of the edge, that vertical distance falls to about 0.01 eV. The other spin's edge lies about 0.13 eV lower.", "With a gap under 0.1 eV the masses are unsure, since a slight error in the levels could close it, or change a light mass greatly.", "The remaining notes are on the crystal's structure and ground state.", "Its Eu has a moment of about 6 μB, which marks it as trivalent, or nearly so. The real trivalent ion has no moment in its ground state, since its orbital moment, which is left out here, cancels its spin. r²SCAN also puts its one empty majority-spin 4f level at or just above the Fermi level, which closes any real gap or makes it far too narrow.", "The magnetic order is undecided, since the lowest states are too close to rank with confidence.", "A distortion to a lower symmetry shifts atoms by up to 0.03 Å, which is averaged out in the structure that is given."]}, "run_times": {"this_property": ["r²SCAN single point with band energies, 4 runs (12 atoms, 600 k-points, spin-polarised): from 30 s (bands at 71 k-points) to 83 s (bands at 320 k-points) on 16 vCPUs, summing to 3.3 min.", "BoltzTraP2, band interpolation and Boltzmann transport (12 atoms, 15 bands, 247 irreducible k-points): 12 s on 4 vCPUs (AMD EPYC).", "Together these used 54 vCPU-minutes."]}}